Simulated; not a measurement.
{"formula": "CaLa2Co2", "space_group": "Cmmm", "property": "relaxed structure and formation energy", "method": {"name": "r²SCAN", "program": "dft", "known_error": "On magnetic metals in our tests, it missed measured formation enthalpies by 0.08 eV per atom and volumes by 2% on average. Its competing phases and elements may have used any of our builds. Put on one zero, their energies agreed within 0.13 meV per atom in nine of ten, but about one magnetic run in fifty ended in another state."}, "notes": ["A learned potential took the relaxation's first steps, and DFT finished it. No distortion of lower symmetry was looked for, except any that an order of spins or orbitals brings, so the crystal may be unstable against one.", "The hull is built from a list of measured and predicted phases of these elements, in the same method. Most of those were relaxed by a learned potential and then loosely by DFT, which in a few left the potential's cell as it was.", "In our tests the cohesive energies of 22 transition metals missed by 0.4 eV per atom on average, and a compound carries its elements' errors in proportion.", "The states at the Fermi level are averaged over about 0.1 eV.", "Our list of phases has no other structure of this formula, so none was compared.", "r²SCAN puts the magnetic metals Cr, Fe and Co too low in energy beside many of their compounds, so one that has been made can seem unstable, most of all where that element is among its competing phases. In our tests, the formation energies of CoSb, Co₂P, Zr₂Co, HfCo₂, FeGe, FeSi and Cr₃Si lay about 0.1 to 0.2 eV per atom above measured ones, but those of Pt's alloys with Cr or Fe (CrPt₃, FePt, FePt₃ and Fe₃Pt) lay about as far below.", "r²SCAN can give a metal moments that are too large, or that the real one lacks, and can choose the wrong order."], "values": {"formation_energy_eV_per_atom": 0.028, "energy_above_hull_meV_per_atom": 84, "cohesive_energy_eV_per_atom": 3.85, "band_gap_eV": 0.0, "states_at_fermi_level_per_eV_per_atom": 0.62, "unenhanced_sommerfeld_coefficient_mJ_per_K2_per_mol_of_atoms": 1.46, "density_g_per_cm3": 4.99, "volume_Å3_per_atom": 29.0, "magnetic_order": "antiferromagnetic", "kind_of_order_is_decided_in_this_method": true, "net_moment_μB_per_formula_unit": 0.0, "dimensions_of_bonding": 3, "is_polar": false, "nearest_neighbours_Å": {"Co–Co": 2.26, "La–Co": 2.98, "Ca–Co": 3.92}, "neighbours": {"Ca": "2 Co at 3.92 Å, 8 La at 3.99 Å and 4 Ca (2 at 4.01 and 2 at 4.07 Å)", "La": "6 Co (2 at 2.98 and 4 at 3.07 Å), 6 La (2 at 3.87, 2 at 4.01 and 2 at 4.07 Å) and 4 Ca at 3.99 Å", "Co": "2 Co at 2.26 Å (125° apart), 6 La (2 at 2.98 and 4 at 3.07 Å) and 1 Ca at 3.92 Å"}, "lowest_mixture_of_other_formulas": [{"formula": "LaCo", "space_group": "P6_3/mmc", "share_of_atoms": 0.8, "formation_energy_eV_per_atom": -0.07, "structure_is_from": "our own calculations"}, {"formula": "Ca", "share_of_atoms": 0.2}], "energy_above_that_mixture_meV_per_atom": 84}, "structure": {"cell": {"a": 4.006, "b": 17.764, "c": 4.074}, "sites": [["Ca", "2a", 0, 0, 0], ["La", "4j", 0, 0.343, 0.5], ["Co", "4i", 0, 0.2206, 0]], "relaxed_in": "r²SCAN", "before_relaxation": {"source": "a calculated one from the Alexandria database", "space_group": "Cmmm", "cell": {"a": 3.967, "b": 17.07, "c": 3.962}, "sites": [["Ca", "2a", 0, 0, 0], ["La", "4j", 0, 0.343, 0.5], ["Co", "4i", 0, 0.2114, 0]]}}, "notes_on_the_results": {"notes": ["The formation energy is relative to fcc Ca, double hcp La and ferromagnetic fcc Co (lower in r²SCAN than its usual form)."]}, "run_times": {"relaxation_and_ground_state": ["The learned potential PET-OMat, first guess at the structure, which DFT may not use (5 atoms): 7 s on 4 vCPUs (Intel Xeon).", "r²SCAN single point, 12 runs: from 10 s (5 atoms, 320 k-points, light settings) to 83 s (5 atoms, 630 k-points, spin-polarised) on 4 vCPUs (AMD EPYC), summing to 6.9 min.", "r²SCAN single point, 7 runs (spin-polarised): from 9 s (10 atoms, 288 k-points) to 28 s (20 atoms, 80 k-points, light settings) on 16 vCPUs (AMD EPYC), summing to 2.1 min.", "r²SCAN relaxation, 2 runs (spin-polarised): 27 s (10 atoms, 160 k-points, 6 steps) and 47 s (5 atoms, 320 k-points, 9 steps) on 16 vCPUs (AMD EPYC).", "r²SCAN single point with band energies (10 atoms, 288 k-points, bands at 152 k-points, spin-polarised): 30 s on 16 vCPUs (AMD EPYC).", "Together these used 90 vCPU-minutes."]}}